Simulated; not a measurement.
{"formula": "LuMoO4", "space_group": "C2/c", "property": "band gap and magnetic moments under pressure", "method": {"name": "r²SCAN+U (U = 2.7 eV on Mo), from cells of slightly less and more volume with the shape and atoms relaxed, at 0 K", "program": "dft", "known_error": "In our tests of r²SCAN on nine mostly stiff crystals without moments, the gap's dE/d ln V was on average 1.0 eV from the measured one and its dE/dP 7 meV per GPa, though a soft crystal's error per GPa can be many times that, and those tests say nothing of a magnet's slopes."}, "notes": ["The remaining notes are on the crystal's structure and ground state.", "The gap in r²SCAN+U may be too narrow, but a U on Mo or W can also open a gap in a crystal that is really a metal.", "r²SCAN+U can choose the wrong magnetic order, or give one to a crystal that really has none.", "A U can give moments to a compound with one d electron that really has none, as it does the metal SrVO₃, and VO₂, whose ions really pair."], "caution": "The crystal's structure or ground state is in some doubt; see the notes after the results.", "structure": {"cell": {"a": 6.891, "b": 10.844, "c": 5.028, "beta": 131.41}, "sites": [["Lu", "4e", 0, 0.1317, 0.25], ["Mo", "4e", 0, 0.6018, 0.25], ["O", "8f", 0.1509, 0.2923, 0.6429], ["O", "8f", 0.2458, 0.4664, 0.2128]], "relaxed_in": "r²SCAN+U (U = 2.7 eV on Mo)", "starting_structure": "a calculated one from the Alexandria database"}, "values": {"gap_slope_with_pressure_meV_per_GPa": -6.7, "gap_slope_with_log_volume_eV": 1.15, "least_direct_gap_slope_with_log_volume_eV": 1.26, "log_moment_slope_with_log_volume": 0.18, "hydrostatic_bulk_modulus_GPa": 173}, "ground_state": {"method": "r²SCAN+U", "program": "dft", "energy_above_hull_meV_per_atom": 0, "band_gap_eV": 1.2, "magnetic_order": "antiferromagnetic"}, "notes_on_the_results": {"notes": ["With 2% less and more volume (steps of 0.02 in ln V), and the shape and atoms relaxed, in the same magnetic order, the pressure changes by +3.63 and −3.28 GPa, which is a bulk modulus of 173 GPa. Each 1% of volume changes a by 0.32%, b by 0.46% and c by 0.23%, and the angles too.", "The r²SCAN+U gap changes by −22 meV when squeezed and by +24 meV when stretched, so dE/d ln V is 1.15 eV and dE/dP is −6.7 meV per GPa.", "The least direct gap changes by −25 meV when squeezed and by +25 meV when stretched, so its dE/d ln V is 1.26 eV and its dE/dP is −7.3 meV per GPa.", "The integral of the spin density's size, which is 0.18 μB per atom, changes by −0.36% when squeezed and by +0.34% when stretched, so d ln m/d ln V is 0.18.", "The remaining notes are on the crystal's structure and ground state.", "A U works against bonds between atoms of Mo or W, and favours moments in their place: in our tests with r²SCAN, it removed the pairs of MoO₂'s measured structure, and took the real La₂Mo₂O₇ from 9 to 67 meV per atom above the hull. Here such atoms have moments and lie near enough to bond, so those moments, the structure and any gap may be false, and the crystal may seem more stable than it is."]}, "run_times": {"this_property": ["r²SCAN+U relaxation in a fixed cell, 9 runs (24 atoms, 160 k-points, spin-polarised): from 1.9 min (2 steps) to 13 min (6 steps) on 16 vCPUs, summing to 69 min.", "r²SCAN+U single point with band energies, 3 runs (24 atoms, 160 k-points, bands at 66 k-points, spin-polarised): 40 to 85 s each on 16 vCPUs, summing to 3.5 min.", "Together these used 19 vCPU-hours."]}}